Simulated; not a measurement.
{"formula": "CsK2RhO4", "space_group": "I-42m", "property": "electric field gradients and quadrupole couplings", "method": {"name": "r²SCAN", "program": "dft", "known_error": "In our tests on 74 crystals, 83 quadrupole couplings of various elements lay typically 10% from the measured ones, and within 25% four times in five, though small ones can be far off."}, "notes": ["The gradients are for atoms at rest. Vzz is the tensor's principal value of largest size. A coupling is the size of eQVzz/h, for the isotope's tabulated quadrupole moment Q (Stone, IAEA, INDC(NDS)-0833, 2021).", "The remaining notes are on the crystal's structure and ground state.", "In our tests on compounds of Rh, Ir, Pd, Pt or Au with oxygen or a halogen, the gap in r²SCAN was typically 30 to 50% narrower than HSE06's, which may itself be too wide."], "values": {"sites": {"Cs": {"Vzz_1e21_V_per_m2": -4.99, "asymmetry": 0.0, "isotope": "133Cs", "quadrupole_coupling_size_MHz": 0.414, "highest_NQR_line_MHz": 0.089}, "K": {"Vzz_1e21_V_per_m2": 3.92, "asymmetry": 0.0, "Vzz_axis": "along c", "isotope": "39K", "quadrupole_coupling_size_MHz": 5.72, "highest_NQR_line_MHz": 2.86}, "Rh": {"Vzz_1e21_V_per_m2": 5.9, "asymmetry": 0.0}, "O": {"Vzz_1e21_V_per_m2": 14.4, "asymmetry": 0.15, "isotope": "17O", "quadrupole_coupling_size_MHz": 8.9, "highest_NQR_line_MHz": 2.66}}}, "structure": {"cell": {"a": 6.554, "c": 7.765}, "sites": [["Cs", "2a", 0, 0, 0], ["K", "4d", 0, 0.5, 0.25], ["Rh", "2b", 0, 0, 0.5], ["O", "8i", 0.1678, 0.1678, 0.3735]], "relaxed_in": "r²SCAN", "starting_structure": "a calculated one from the Alexandria database"}, "ground_state": {"method": "r²SCAN", "program": "dft", "energy_above_hull_meV_per_atom": 64, "magnetic_order": "none"}, "run_times": {"this_property": ["r²SCAN single point with electric field gradients (8 atoms, 6×6×6 k-mesh): 9 s on 4 vCPUs (Intel Xeon)."]}}